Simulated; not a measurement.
{"formula": "Ba2TeS", "space_group": "P6_3/mmc", "property": "relaxed structure and formation energy", "method": {"name": "r²SCAN+rVV10", "program": "dft"}, "notes": ["A learned potential took the relaxation's first steps, and DFT finished it. No distortion of lower symmetry was looked for, except any that an order of spins or orbitals brings, so the crystal may be unstable against one.", "The values with spin–orbit coupling rest on a further run, with no atom moved. All the others leave it out.", "The hull is built from a list of measured and predicted phases of these elements, in the same method. Most of those were relaxed by a learned potential and then loosely by DFT, which in a few left the potential's cell as it was.", "The formation energy is relative to bcc Ba, trigonal Te and orthorhombic S₈.", "The gap in r²SCAN+rVV10 is typically 20 to 30% too narrow, by our tests.", "With spin–orbit coupling a gap in r²SCAN+rVV10 is usually too narrow, so it needn't be nearer the real one than the gap without."], "caution": "Some of these results are doubtful; see the notes after them.", "values": {"formation_energy_eV_per_atom": -2.22, "energy_above_hull_meV_per_atom": 61, "cohesive_energy_eV_per_atom": 4.73, "band_gap_eV": 1.85, "gap_is_direct": false, "least_direct_gap_eV": 2.2, "density_g_per_cm3": 4.78, "volume_Å3_per_atom": 37.76, "magnetic_order": "none", "formation_energy_with_spin_orbit_eV_per_atom": -2.217, "band_gap_with_spin_orbit_eV": 1.62, "least_direct_gap_with_spin_orbit_eV": 2.12, "dimensions_of_bonding": 3, "is_polar": false, "nearest_neighbours_Å": {"Ba–S": 3.24, "Ba–Te": 3.48}, "neighbours": {"Ba": "3 S at 3.24 Å and 3 Te at 3.48 Å [BaS₃Te₃ octahedron, angles 85 to 93°]", "Te": "6 Ba at 3.48 Å", "S": "6 Ba at 3.24 Å"}, "lowest_mixture_of_other_formulas": [{"formula": "BaS", "space_group": "Fm-3m", "share_of_atoms": 0.5, "formation_energy_eV_per_atom": -2.448, "structure_is_from": "the Materials Project"}, {"formula": "BaTe", "space_group": "Fm-3m", "share_of_atoms": 0.5, "formation_energy_eV_per_atom": -2.114, "structure_is_from": "the Materials Project"}], "energy_above_that_mixture_meV_per_atom": 61}, "structure": {"cell": {"a": 4.691, "c": 15.849}, "sites": [["Ba", "4f", "1/3", "2/3", 0.6123], ["Te", "2c", "1/3", "2/3", 0.25], ["S", "2a", 0, 0, 0]], "relaxed_in": "r²SCAN+rVV10", "before_relaxation": {"source": "a calculated one from the Alexandria database", "space_group": "P6_3/mmc", "cell": {"a": 4.739, "c": 16.028}, "sites": [["Ba", "4f", "1/3", "2/3", 0.6124], ["Te", "2c", "1/3", "2/3", 0.25], ["S", "2a", 0, 0, 0]]}}, "notes_on_the_results": {"notes": ["Through its 3 Te and 3 S, Ba shares a face with 1 Ba, edges with 9 Ba, and corners with 9 Ba (Ba–Te/S–Ba 134 to 180°).", "Another structure of this formula, one from Alexandria in space group R-3m, lies 30 meV per atom below the crystal. That structure has a formation energy of −2.250 eV per atom and 37.6 Å³ per atom, and is listed with 4 atoms in its primitive cell. On its own mesh of k-points, that structure's gap is 1.9 eV in r²SCAN+rVV10.", "No moments survive from a start with parallel spins.", "The band gap is indirect, from Γ to M. The least direct gap lies at M."], "on_the_method": {"known_error": "On compounds with a large volume per atom in our tests, it missed measured formation enthalpies by 0.06 eV per atom and volumes by 1.7% on average. Its competing phases and elements may have used any of our builds. Put on one zero, their energies agreed within 0.13 meV per atom in nine of ten, but about one magnetic run in fifty ended in another state."}}, "run_times": {"relaxation_and_ground_state": ["The learned potential PET-MAD, first guess at the structure, which DFT may not use (8 atoms): 10 s on 4 vCPUs (AMD EPYC).", "r²SCAN+rVV10 single point, 2 runs (8 atoms, 50 k-points): 9 s and 12 s (spin-polarised) on 4 vCPUs (Intel Xeon).", "r²SCAN+rVV10 relaxation (8 atoms, 50 k-points, 5 steps): 10 s on 4 vCPUs (Intel Xeon).", "r²SCAN+rVV10 relaxation (8 atoms, 192 k-points, 4 steps): 14 s on 16 vCPUs (AMD EPYC).", "r²SCAN+rVV10 single point with band energies, 2 runs (8 atoms, 50 k-points): 7 s (bands at 19 k-points) and 22 s (bands at 44 k-points) on 4 vCPUs (Intel Xeon).", "r²SCAN+rVV10+SOC single point with band energies, 2 runs (8 atoms, 50 k-points): 8 s (with a search for the band edges over many further k-points) and 10 s (bands at 9 k-points) on 16 vCPUs (AMD EPYC).", "Together these used 13 vCPU-minutes."]}}